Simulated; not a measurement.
{"formula": "C20H42S2", "space_group": "P-1", "property": "Bader charges", "method": {"name": "r²SCAN+rVV10, with Bader's analysis of the density", "program": "our DFT code", "known_error": "In our tests on over 100 crystals, our DFT code's and VASP's mean charges of an element differed by 0.01 e in the median, and by about 0.3 e at most, in perchlorates, where our DFT code's match a calculation with all the electrons."}, "notes": ["Sites are numbered by element in the order of the structure's list, and are given only where an element's atoms differ by 0.05 e or more.", "A Bader charge is not an oxidation state: in a salt it's usually smaller, and in an alloy it also counts how the atoms share the space.", "Our own script averages the atoms' charges, and gives any maximum of the density on a bond between two like atoms of a non-metal or metalloid to those atoms.", "The remaining notes are on the crystal's structure and ground state.", "In a crystal of molecules, the gap in r²SCAN+rVV10 was typically 35 to 45% narrower than by G₀W₀ in our tests."], "structure": {"cell": {"a": 3.978, "b": 5.195, "c": 23.574, "alpha": 86.84, "beta": 87, "gamma": 87.79}, "sites": [["C", "2i", 0.0284, 0.4631, 0.1408], ["C", "2i", 0.0458, 0.3716, 0.487], ["C", "2i", 0.08, 0.2811, 0.8338], ["C", "2i", 0.1702, 0.5031, 0.08], ["C", "2i", 0.1954, 0.4002, 0.4263], ["C", "2i", 0.2266, 0.3125, 0.7729], ["C", "2i", 0.2871, 0.1433, 0.4004], ["C", "2i", 0.3225, 0.056, 0.747], ["C", "2i", 0.4364, 0.1719, 0.3396], ["C", "2i", 0.471, 0.0849, 0.6863], ["H", "2i", 0.0197, 0.4108, 0.9479], ["H", "2i", 0.0158, 0.5097, 0.3996], ["H", "2i", 0.0435, 0.4192, 0.7464], ["H", "2i", 0.1373, 0.8432, 0.165], ["H", "2i", 0.1786, 0.7453, 0.5121], ["H", "2i", 0.1852, 0.6646, 0.8582], ["H", "2i", 0.0672, 0.0776, 0.0525], ["H", "2i", 0.0629, 0.0263, 0.4013], ["H", "2i", 0.1001, 0.937, 0.7481], ["H", "2i", 0.2189, 0.363, 0.1668], ["H", "2i", 0.2253, 0.2619, 0.5137], ["H", "2i", 0.2652, 0.1781, 0.8604], ["H", "2i", 0.2563, 0.281, 0.313], ["H", "2i", 0.2904, 0.1937, 0.6597], ["H", "2i", 0.3791, 0.6345, 0.0777], ["H", "2i", 0.4197, 0.5171, 0.4254], ["H", "2i", 0.4482, 0.4323, 0.7716], ["H", "2i", 0.3053, 0.7975, 0.3148], ["H", "2i", 0.3397, 0.7107, 0.6613], ["H", "2i", 0.4669, 0.0338, 0.427], ["H", "2i", 0.5039, 0.9487, 0.7738], ["S", "2i", 0.3504, 0.2128, 0.0487]], "relaxed_in": "r²SCAN+rVV10", "starting_structure": "a measured one from the Crystallography Open Database"}, "values": {"mean_charges_e": {"C": 0.02, "H": -0.01, "S": -0.03}, "charges_of_unlike_sites_e": {"C1": 0.03, "C2": 0.03, "C3": 0.02, "C4": -0.09, "C5": 0.03, "C6": 0.03, "C7": 0.03, "C8": 0.03, "C9": 0.03, "C10": 0.03, "H1": 0.05, "H2": -0.02, "H3": -0.02, "H4": 0.0, "H5": -0.01, "H6": 0.01, "H7": -0.02, "H8": -0.01, "H9": -0.01, "H10": -0.01, "H11": -0.02, "H12": 0.0, "H13": -0.02, "H14": -0.02, "H15": 0.05, "H16": -0.01, "H17": -0.01, "H18": -0.01, "H19": -0.01, "H20": -0.02, "H21": -0.02}, "mean_basin_volumes_Å3": {"C": 8.1, "H": 6.4, "S": 26.6}}, "ground_state": {"method": "r²SCAN+rVV10", "program": "our DFT code", "energy_above_hull_meV_per_atom": 37, "magnetic_order": "none"}, "notes_on_the_results": {"notes": ["The remaining notes are on the crystal's structure and ground state.", "Its volume ends 10% smaller than in the measured structure from which it began. The calculation leaves out thermal and zero-point expansion."]}, "run_times": {"this_property": ["Our DFT code, r²SCAN+rVV10 single point with Bader charges (64 atoms, 80 k-points): 16 s on 16 vCPUs (AMD EPYC)."]}}